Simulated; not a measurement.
{"film": "amorphous In–Sn oxide (In:Sn = 5:1)", "defect": "one H in an oxygen vacancy", "series": "Single H atoms in oxygen vacancies in amorphous In–Sn oxide (In:Sn = 5:1), from site to site", "method": "Plane-wave PAW DFT in our DFT code, at the one k-point (¼, ¼, ¼) and at the film's own fixed lattice. r²SCAN found the structures, with the middle of a smooth cutoff at 330 eV in the searches and then at 540 eV. HSE06, DD-PBE0 and HISS are single points at those structures, at 510 eV. DD-PBE0 has 1/ε∞ = 0.242 of exact exchange, by the film's calculated ε∞, and HISS is a double range-separated hybrid. An even number of electrons was relaxed without spin, and then tested for a lower magnetic state in r²SCAN, but in the hybrids only at saddles with a narrow gap. \"HSE06, relaxed\" is no single point, but has each structure converged again in HSE06. At each charge DFT relaxed starting structures about the site, and for a full shell that stayed there a learned potential proposed more. The lowest form at the site was taken, which needn't be the lowest in the cell. Where hops were searched, it then settled, step by step, into any lower minimum that it reaches with its electrons kept, either over less than 0.2 eV or, if that minimum is no hop away, by a way no higher than its lowest hop. Values are for the settled form unless they say otherwise. Only forms with the H on metal were searched, and a hydroxyl beside trapped electrons may lie lower, as one did by 1.1 eV in r²SCAN in a cell of amorphous SnO₂. Further electrons count as the defect's if a metal within 4.2 Å of the H has a good share of them, so their trap may be a new bond beside it. Some starts at −1 moved metals, an O or the H by 1 to 3 Å to make room for one, and how fast such a form arises is unknown. The learned potential followed up only the first round of those starts, and only where that gave a new or lower form. A formation energy has the Fermi level at the conduction edge, counts O from ½O₂ and H from ½H₂ at rest, and has Kumagai and Oba's correction for a charge's images. A level (q/q′) is the Fermi level at which those charges tie. Levels are counted from the same method's conduction edge in the perfect cell, with its atoms at rest, so a negative one is in the gap and a positive one in the band. That edge is at Γ, from a 2×2×2 mesh. Electrons that spread over more than a quarter of the atoms are the band's, and give no value. Atoms' shares and charges, lengths and harmonic wavenumbers are r²SCAN's. A free energy adds the ideal gas and three modes for each atom that comes or goes, and no other change in the film's vibrations or edges. To see whether the glass itself had relaxed, each full shell's form was undone, with any missing O put back in the best of up to 25 holes. A form one hop away wasn't, and may include such a gain. It's the end of one of the lowest few hops, and others may end lower. A metal counts as bonded to O and to H within 2.65 and 2.45 Å for In and 2.6 and 2.35 Å for Sn. A bond to O is broken or made if it passes that by 0.15 Å on both sides. Coordinates are in Å from the O, the vacant site, the H or the middle of two H.", "film's_making": "The film is modelled by 6 cubic and periodic cells of 155 atoms, with no surface and no hydrogen of their own. They're fully oxidised (In at +3, Sn at +4), so no cation dopes them, and they have no carriers. A learned potential cooled each from a melt, at 30 K/ps from 1,900 to 700 K, at no pressure. Its cations began mixed at random, and cells so small can't show whether they would separate. 3 more of this film's cells were dropped for beginning to crystallise. r²SCAN relaxed the cells to zero pressure, though a cube keeps a shear stress, mostly of 1 to 2 GPa, and aged them: it put a vacancy (neutral, and +2) or a proton at each O, or a hydride beside each metal atom, relaxed, undid that and relaxed again, and kept forms that were over 0.04 eV lower with no O–O or metal–metal bond. A wider search can still find lower ones. A sputtered or ALD film isn't made so, and its structure may differ.", "known_errors": "A random sample of defects was repeated, across some tens of amorphous oxides of In or Sn with various other cations. At the same structures, 34 r²SCAN levels differed in VASP by 0.03 eV, and 70 formation energies by 0.05 (root mean squares; 2 and 4% of the gap). From each method's conduction edge, 136 levels lay on average 0.53 eV higher in r²SCAN than in the RPA with G₀W₀'s edge, and 0.38 higher in HSE06 (20 and 14% of G₀W₀'s gap). DD-PBE0's and HISS's differed from the RPA's by 2 and 4% of it (root mean squares), though their gaps are 19 and 23% wider. None of those was a one-electron level, or that of a hydroxyl's own search. The following tests are of the same methods in amorphous In–Ga–Zn oxides, and not in this film. At 34 sites r²SCAN's search was repeated with twice the effort and another seed. Of their 60 forms, 49 kept their energy within 0.05 eV. Seven came out lower, by up to 0.4 eV (about 30% of r²SCAN's gap), and four higher, by up to 0.75. Forms in five compositions were relaxed again in cells eight times as large, in r²SCAN at the lower cutoff and with no new search. Some bare vacancies then gave their electrons to the band, and fell by 0.4 to 1.5 eV (30% of r²SCAN's gap or more), so the small cell can hold forms that a film wouldn't. They were all three neutral ones whose filled level lay within 0.3 eV of the conduction edge, three of 13 from there to 0.7, and seven of nine at +1 within 0.6, but none of 13 deeper forms. With electrons kept at the defect, 39 levels moved by 0.05 eV (root mean square; 4% of that gap), and 81 formation energies by 0.06, but 20 others, in which more than five atoms move over 0.5 Å, by 0.18 (15%). Those tests were made before starts that rearrange the film were added at −1. With about twice the starts, that form's energy then stayed within 0.05 eV at 11 of 16 sites, fell at two, by up to 0.7 eV (about half of r²SCAN's gap), and rose at three, by up to 0.5. In cells eight times as large, 20 forms with two electrons trapped beside one H were relaxed again too. Five of the nine whose filled level lay over r²SCAN's conduction edge or within 0.3 eV of it gave them to the band, but none of 11 deeper ones. With their electrons kept, their levels moved by 0.05 eV (root mean square; 3% of r²SCAN's gap).", "lab_check": "Nothing that this method gives for defects in this film has been checked against measurements. Against six measured amorphous oxides with Sn or Mg, HSE06's gaps were on average 31% too narrow, and HISS's and DD-PBE0's 12 and 15% off (root mean squares). What follows is of the same method in oxides of In, Ga and Zn alone. We found no measured thermodynamic level or formation energy of this defect in an amorphous film, so those and their trends with composition are unchecked. In crystalline ZnO, r²SCAN makes H on an O site a shallow donor, as is observed. Five of hydrogen's harmonic wavenumbers in crystalline ZnO and In₂O₃ were 5.3% from measured ones in r²SCAN (root mean square, with the stretches' anharmonicity taken out), which just misses our bar of 5%. This defect's two were 8% low and 5% high. HSE06's gap of amorphous InGaZnO₄ is 21% under measured ones, and DD-PBE0's and HISS's are 8 to 9% over.", "cell": {"atoms": "In50 Sn10 O95", "side_Å": 12.67, "film's_density_g/cm³": 6.92}, "site": "cell 4, site 73 (In4), an O that was chosen at random, apart from its cell's others", "that_O_in_the_perfect_film": {"its_metals_(and_how_many_O_each_has)": "In at 2.14 Å (5 O), In at 2.19 Å (6 O), In at 2.21 Å (6 O), In at 2.29 Å (7 O)", "Bader_charge_e": -1.28, "electron's_potential_energy_over_the_mean_at_O_eV": 0.26, "atoms_within_3.5_Å_xyz": "O 0.00 0.00 0.00; In 1.23 -0.83 1.55; In 1.48 -0.02 -1.62; In -0.15 2.18 0.34; In -1.62 -1.40 -0.82; O -0.35 -0.58 -2.68; O 2.61 -1.02 -0.13; O 1.01 2.19 -1.52; O -0.82 -2.67 0.60; O -2.83 -0.15 0.60; O 2.13 1.96 0.91; O -0.76 1.84 2.32; O -0.31 -1.06 2.97; O -2.21 2.50 -0.25; In -2.08 0.23 2.69"}, "cell's_gap_eV": {"r²SCAN": 1.12, "HSE06": 2.09, "DD-PBE0": 2.71, "HISS": 3.06, "HSE06, relaxed": 2.17}, "calculated_static_permittivity_in_the_correction": 17.0, "charges": [{"charge": "+1", "starting_structures": "25", "hydrogen_is": "H on metal", "hydrogen": [{"nearest_O_Å": 2.688, "its_metals": "In at 1.90 Å (4 O), In at 2.04 Å (5 O)", "Bader_charge_e": -0.48}], "from_the_chosen_site_Å": 0.58, "film's_change": {"furthest_move": "In by 1.15 Å", "move_over_0.5_Å": "1 In and 3 O", "bonds_broken": "5 In–O", "bonds_made": "3 In–O"}, "atoms_within_3.5_Å_xyz": "H 0.00 0.00 0.00; In 1.11 -1.06 1.13; In -0.22 2.03 -0.02; In 1.37 -0.28 -2.20; O -0.89 1.64 1.94; O 2.35 -1.23 -0.62; O -0.62 -0.85 -2.53; O 2.01 1.80 0.47; O 0.85 1.87 -1.94; O -0.46 -1.25 2.53; O -0.86 -2.78 0.21; O -2.96 -0.44 0.08; In -1.94 -1.88 -1.28; In -2.22 0.00 2.15; O -2.28 2.24 -0.65", "H's_wavenumbers_cm⁻¹": [1272, 882, 771], "formation_energy_eV": {"r²SCAN": 2.0, "HSE06": 1.75, "DD-PBE0": 2.04, "HISS": 2.18, "HSE06, relaxed": 1.84}, "of_which_the_images'_correction_in_r²SCAN_eV": 0.03, "to_add_for_a_free_energy_eV": {"for its H, against 0.05 bar of H₂": {"100 °C": 0.3}, "note": "Those two gases can't be in equilibrium together. In H₂, water sets a far lower potential for O, which wasn't calculated."}}, {"charge": "0", "starting_structures": "6, of which 5 gave electrons to the conduction band", "hydrogen_is": "H on metal", "hydrogen": [{"nearest_O_Å": 2.753, "its_metals": "In at 1.93 Å (4 O), In at 2.06 Å (5 O)", "Bader_charge_e": -0.5}], "trapped_electrons": {"of_the_highest_filled_level": "In with 4 O has 26% (and gains 0.48 e)"}, "from_the_chosen_site_Å": 0.39, "film's_change": {"furthest_move": "O by 2.04 Å", "move_over_0.5_Å": "2 O", "bonds_broken": "3 In–O", "bonds_made": "4 In–O"}, "trapped_electrons'_Kohn–Sham_level_eV": {"r²SCAN": 0.18, "HSE06": -0.17, "DD-PBE0": -0.76, "HISS": -0.65, "HSE06, relaxed": -0.17}, "formation_energy_eV": {"r²SCAN": 5.93, "HSE06": 5.71, "DD-PBE0": 5.73, "HISS": 6.09, "HSE06, relaxed": 5.69}}, {"charge": "−1", "starting_structures": "93, of which 78 gave electrons to the conduction band and 1 went to another place or bonding", "hydrogen_is": "H on metal", "hydrogen": [{"nearest_O_Å": 2.665, "its_metals": "In at 1.93 Å (5 O), In at 1.97 Å (4 O)", "Bader_charge_e": -0.48}], "trapped_electrons": {"of_the_highest_filled_level": "Sn with 4 O has 23% (and gains 0.82 e), In with 5 O has 10% (and gains 0.26 e)", "closest_of_those_metals": "Sn–In at 3.05 Å, against 3.43 in the perfect film"}, "from_the_chosen_site_Å": 0.77, "film's_change": {"furthest_move": "O by 2.58 Å", "move_over_0.5_Å": "7 O and 3 In", "bonds_broken": "8 In–O and 1 Sn–O", "bonds_made": "6 In–O"}, "atoms_within_3.5_Å_xyz": "H 0.00 0.00 0.00; In 0.87 -1.49 0.85; In -0.70 1.80 -0.40; O 0.71 1.62 -2.00; O -1.55 1.63 1.51; O 2.22 -1.43 -0.76; In 1.34 -0.46 -2.36; O -0.59 -1.51 2.33; O -0.71 -0.92 -2.61; O -0.89 -2.93 0.02; O -3.08 -0.60 -0.02; In -2.41 -0.22 2.09; In -2.06 -2.01 -1.44; O 1.13 1.26 2.74", "H's_wavenumbers_cm⁻¹": [1391, 795, 554], "trapped_electrons'_Kohn–Sham_level_eV": {"r²SCAN": 0.16, "HSE06": -0.28, "DD-PBE0": -0.87, "HISS": -0.75, "HSE06, relaxed": -0.46}, "formation_energy_eV": {"r²SCAN": 5.92, "HSE06": 5.52, "DD-PBE0": 5.26, "HISS": 5.49, "HSE06, relaxed": 5.47}, "of_which_the_images'_correction_in_r²SCAN_eV": 0.05, "to_add_for_a_free_energy_eV": {"note": "Those two gases can't be in equilibrium together. In H₂, water sets a far lower potential for O, which wasn't calculated."}}], "level_(+1/−1)_from_the_conduction_edge_eV": {"r²SCAN": 1.96, "HSE06": 1.89, "DD-PBE0": 1.61, "HISS": 1.65, "HSE06, relaxed": 1.81}, "stable_charge_at_the_conduction_edge,_before_any_hop": {"r²SCAN": "+1", "HSE06": "+1", "DD-PBE0": "+1", "HISS": "+1", "HSE06, relaxed": "+1"}, "those_methods_agree_on_it": true, "formation_energy_of_this_site's_vacancy_with_no_H,_before_any_settling_elsewhere,_by_charge_eV": {"+2": {"r²SCAN": 1.17, "HSE06": 1.03, "DD-PBE0": 1.6, "HISS": 1.88}}, "energy_of_filling_it_from_H₂,_for_each_H,_with_electrons_at_the_conduction_edge_eV": {"from charge +2 to +1": {"r²SCAN": 0.83, "HSE06": 0.72, "DD-PBE0": 0.44, "HISS": 0.3}}, "notes": ["At charge 0, in r²SCAN, HSE06 and relaxed HSE06, the highest filled level lies over the conduction edge or within 0.6 eV of it, so in a larger cell the band may take its electrons.", "At charge −1, in r²SCAN and HSE06, the highest filled level lies over the conduction edge or within 0.3 eV of it, so in a larger cell the band may take its electrons.", "At charge −1, a start in which the vacancy or its H went to another place or bonding lay 0.4 eV lower in the search.", "At charge −1, the film doesn't go back once the defect is undone, but in r²SCAN stays 0.12 eV over where it began."], "note_on_the_runs": "A run of rough relaxations has up to four, with the time of all and the steps of the longest.", "run_times": ["rough r²SCAN relaxations of a search, in our DFT code, 61 runs (155 atoms): 82 to 2,406 s each on 4 vCPUs (AMD EPYC, AMD EPYC 9755, Intel Xeon).", "relaxations with a learned potential, and not DFT (155 atoms): 7 s on one shared H100.", "r²SCAN relaxation and single point, in our DFT code, 6 runs (155 atoms): 172 to 555 s each on 8 vCPUs (AMD EPYC, AMD EPYC 9755, Intel Xeon).", "single points in HSE06, DD-PBE0, HISS, with the search for lower states, in our DFT code, 4 runs (155 atoms): 35 to 143 s each on one H100.", "HSE06 relaxation and single point, in our DFT code, 4 runs (155 atoms): 24 to 63 s each on one H100.", "r²SCAN force constants by finite differences, in our DFT code, 3 runs (155 atoms): 176 to 318 s each on 8 vCPUs (AMD EPYC, AMD EPYC 9755, Intel Xeon).", "the molecule O₂ in each method, in our DFT code (2 atoms): 290 s on 8 vCPUs (AMD EPYC).", "the molecule H₂ in each method, in our DFT code (2 atoms): 97 s on 8 vCPUs (AMD EPYC).", "single points in r²SCAN, HSE06, DD-PBE0, HISS, with the search for lower states, in our DFT code (155 atoms): 104 s on one H100.", "single points in HSE06, with the search for lower states, in our DFT code (155 atoms): 36 s on one H100."]}